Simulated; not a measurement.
{"formula": "Rb2ScInTe4", "space_group": "I-42m", "property": "refractive index and optical absorption", "method": {"name": "r²SCAN+rVV10 by independent particles, moved to HSE06's gap, without excitons, local fields, phonons or spin–orbit coupling", "program": "dft", "known_error": "In our tests on 54 crystals with direct gaps over 1.2 eV, it missed the refractive index measured below the gap by 3% on average, while Abbe numbers were about a quarter too high, and absorption near the edge was often only half the measured."}, "notes": ["If p, d or f levels of Te form a band edge, spin–orbit coupling mixes them, which can brighten a weak or forbidden transition, though not one that parity forbids.", "The onsets share the error of HSE06's gap. In our tests on 150 semiconductors to which it gave 1 to 4 eV, HSE06 missed the measured gap by 0.3 eV on average, and was up to about 1 eV too narrow in ionic ones.", "Coordinates of k are in the reciprocal axes of the conventional cell.", "The remaining notes are on the crystal's structure and ground state.", "The gap in r²SCAN+rVV10 is typically 20 to 30% too narrow, by our tests."], "caution": "Some of these results are doubtful; see the notes after them.", "values": {"refractive_index_at_long_wavelengths": 2.46, "electronic_permittivity": 6.07, "refractive_index_at_589_nm": 2.71, "refractive_index_at_589_nm_by_polarisation": {"across c": 2.59, "along c": 2.94}, "birefringence_at_long_wavelengths": 0.24, "birefringence_at_589_nm": 0.344, "abbe_number": 6.6, "onset_of_direct_absorption_at_1_per_μm_eV": 2.88, "onset_above_band_gap_eV": 0.17, "onset_of_direct_absorption_at_10_per_μm_eV": 2.99, "direct_absorption_at_589_nm_per_μm": 0, "efficiency_of_an_ideal_solar_cell_0.5_μm_thick_by_direct_absorption_percent": 5.7}, "structure": {"cell": {"a": 8.881, "c": 7.29}, "sites": [["Rb", "4c", 0, 0.5, 0], ["Sc", "2a", 0, 0, 0], ["In", "2b", 0, 0, 0.5], ["Te", "8i", 0.1713, 0.1713, 0.2497]], "relaxed_in": "r²SCAN+rVV10", "starting_structure": "a calculated one from the Alexandria database"}, "ground_state": {"method": "r²SCAN+rVV10", "program": "dft", "energy_above_hull_meV_per_atom": 64, "magnetic_order": "none"}, "notes_on_the_results": {"notes": ["Every transition is moved up by 0.58 eV, which makes the least direct gap 2.76 eV, as in HSE06. The band gap in HSE06 is 2.71 eV, and without phonons nothing is absorbed between the two.", "The transition across r²SCAN+rVV10's least direct gap, at the zone-boundary point k = (1, 0, 0), is forbidden or nearly so: its Kane energy 2|p|²/m is under 0.01 eV. The first transition at that point whose mean Kane energy is 1 eV or more lies 1.22 eV higher.", "The polarisations' onsets lie close together: their spread, from where one reaches 1 per μm to where all do, is 0.01 eV.", "Up to 10 eV, the mean ε₂, smoothed by 0.1 eV, has peaks of 12 at 4.0 eV, 7.3 at 5.8 eV and 7.3 at 6.4 eV.", "Sunlight (AM1.5G) offers 3.9 mA/cm² above the band gap of 2.71 eV, of which a film 500 nm thick on a mirror, with no reflection at its front, absorbs 2.6 by direct transitions. With only the radiative loss of a perfect absorber with that gap, a film's efficiency would be 5.7%.", "Spin–orbit coupling, which is left out, narrows the least direct gap by 0.18 eV, and may move the onsets by as much. The Abbe number would be lower, with the edge so near to blue light."]}, "run_times": {"this_property": ["HSE06 single point with band energies (8 atoms, 32 k-points, bands at 1 k-point): 23 s on 16 vCPUs (Intel Xeon).", "r²SCAN+rVV10 single point with independent-particle optics (8 atoms, 4×4×4 k-mesh, 108 bands, k·p interpolation between the k-points): 3.0 min on 4 vCPUs (Intel Xeon).", "r²SCAN+rVV10 single point with independent-particle optics (8 atoms, 4×4×4 k-mesh, 1 k-point for the optics, 22 empty bands): 39 s on 4 vCPUs (Intel Xeon).", "Together these used 21 vCPU-minutes."]}}